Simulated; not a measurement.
{"formula": "BaCaMg2Ge2", "space_group": "P-3m1", "property": "lattice thermal conductivity", "of": {"temperature_K": 300}, "method": {"name": "the phonons' Boltzmann equation with three-phonon, four-phonon and isotope scattering but none by electrons, and wave-like tunnelling between branches, on forces from r²SCAN", "program": "The DFT code, phono3py 4.13 and FourPhonon 1.3, with our own scripts for the force constants", "known_error": "In our test of r²SCAN near 300 K on 7 crystals with such strongly damped phonons, it was typically a factor of 1.4 from the measured value, and mostly too low. None of those was a metal or a magnet, or held hydrogen."}, "notes": ["The crystal is taken as perfectly ordered, and any mixing of its elements on one kind of site, as in a solid solution, would usually lower the conductivity, and greatly if their masses differ widely.", "The conductivity is a mean over directions, for the perfect lattice as it is at 0 K, whether or not that survives to this temperature.", "The force constants were fitted to the forces in 124 randomly displaced supercells, without the long-range forces of Born charges, which need a gap.", "In r²SCAN the crystal has no gap, or one of under 0.1 eV. Heat that electrons carry, which is most of a good metal's, is left out, and so is their scattering of phonons. In our test, InAs, InSb and black phosphorus, whose calculated gaps are under 0.1 eV, came within 13% of their measured conductivities. Cu, TiC and θ-TaN came within 15% of the lattice's part in published calculations that have that scattering, but W was 4 times as high. Al was about 2 to 3.5 times as high as published even without it. TiN, HfN, TaC and NbC, which were checked for their high values, were 4 to 9 times as high as published lattice parts.", "The strongest bonds set the cubic forces' share, which says little of a loosely held atom.", "The carriers' medians are weighted by the heat that each mode carries, and that of the free path needn't be the product of the other two. These medians follow whichever modes still carry the heat, so more scattering can raise them.", "Branches are counted from the lowest at each wavevector.", "The phonons' mesh has 2,025 wavevectors, and a listed mode's share of the heat is that of all its equivalent wavevectors together. The modes nearest Γ also stand for the longer waves that the mesh misses, so their shares, and those of the lowest frequencies, depend on the mesh. The four-phonon rates are sampled at random, so the lifetime and share of a mode that is scattered mostly that way can be far off.", "Tunnelling between branches is in the conductivity, and is left out of the shares of the heat and of the medians.", "The heat capacity and the diffusivity too are the vibrations' alone.", "The supercells' electrons are smeared by 0.2 eV, which weakens any anomaly that comes from the Fermi surface.", "Wavevectors q are in the reciprocal axes of the conventional cell."], "caution": "Some of these results are doubtful; see the notes after them.", "structure": {"cell": {"a": 4.724, "c": 8.215}, "sites": [["Ba", "1a", 0, 0, 0], ["Ca", "1b", 0, 0, 0.5], ["Mg", "2d", "1/3", "2/3", 0.3223], ["Ge", "2d", "1/3", "2/3", 0.7146]], "relaxed_in": "r²SCAN", "starting_structure": "a calculated one from the Alexandria database"}, "values": {"conductivity_W_per_m_K": 1.1, "conductivity_by_axis_W_per_m_K": {"a": 1.4, "b": 1.4, "c": 0.72}, "isotopically_pure_conductivity_W_per_m_K": 1.2, "conductivity_in_100_nm_grains_W_per_m_K": 0.96, "conductivity_by_axis_within_one_100_nm_grain_W_per_m_K": {"a": 1.1, "b": 1.1, "c": 0.59}, "frequency_below_which_heat_is_carried_in_100_nm_grains_cm-1": {"50%": 53, "90%": 159}, "percent_of_heat_by_the_lowest_three_branches_in_100_nm_grains": 61, "lattice_thermal_diffusivity_mm2_per_s": 0.77, "isochoric_heat_capacity_MJ_per_m3_K": 1.48, "heat_carriers": {"median_free_path_nm": 11, "median_speed_km_per_s": 2.4, "median_lifetime_ps": 4.6, "percent_of_heat_capacity_that_carries_half_the_heat": 0.9}, "frequency_below_which_heat_is_carried_cm-1": {"50%": 45, "90%": 149}, "percent_of_heat_by_frequency_cm-1": {"0 to 25": 17, "25 to 50": 39, "50 to 75": 16, "75 to 100": 8, "100 to 125": 5, "125 to 150": 5, "150 to 175": 4, "175 to 200": 1, "200 to 225": 1, "over 225": 4}, "percent_of_heat_by_branch": {"1": 16, "2": 28, "3": 24, "4": 3, "5": 5, "6": 3, "7 to 18": 21}, "modes_that_carry_the_most_heat": [{"branch": 3, "at": "q = (1/15, 0, 0)", "equivalent_wavevectors": 6, "frequency_cm-1": 26, "speed_km_per_s": 4.6, "lifetime_ps": 19, "percent_of_heat": 6.5}, {"branch": 2, "at": "q = (1/15, 0, 0)", "equivalent_wavevectors": 6, "frequency_cm-1": 16, "speed_km_per_s": 2.9, "lifetime_ps": 29, "percent_of_heat": 3.8}, {"branch": 1, "at": "q = (1/15, 0, 0)", "equivalent_wavevectors": 6, "frequency_cm-1": 16, "speed_km_per_s": 2.9, "lifetime_ps": 24, "percent_of_heat": 3.1}, {"branch": 2, "at": "q = (1/15, 0, 1/9)", "equivalent_wavevectors": 6, "frequency_cm-1": 20, "speed_km_per_s": 2.7, "lifetime_ps": 32, "percent_of_heat": 2.9}, {"branch": 3, "at": "q = (0, 1/15, 1/9)", "equivalent_wavevectors": 6, "frequency_cm-1": 32, "speed_km_per_s": 4.3, "lifetime_ps": 11, "percent_of_heat": 2.6}, {"branch": 3, "at": "q = (1/15, 0, 1/9)", "equivalent_wavevectors": 6, "frequency_cm-1": 33, "speed_km_per_s": 4.4, "lifetime_ps": 9.6, "percent_of_heat": 2.4}, {"branch": 3, "at": "q = (0, 0, 1/9)", "equivalent_wavevectors": 2, "frequency_cm-1": 17, "speed_km_per_s": 3.8, "lifetime_ps": 25, "percent_of_heat": 1.6}, {"branch": 2, "at": "q = (1/15, 1/15, 1/9)", "equivalent_wavevectors": 12, "frequency_cm-1": 30, "speed_km_per_s": 2.7, "lifetime_ps": 10, "percent_of_heat": 1.6}], "heat_capacity_weighted_anharmonic_linewidth_percent_of_frequency": 6.9, "cubic_forces_at_classical_thermal_displacements_percent_of_harmonic": 17, "four_phonon_percent_of_heat_carrying_phonons_scattering": 17, "tunnelling_percent_of_conductivity": 18}, "ground_state": {"method": "r²SCAN", "program": "dft", "energy_above_hull_meV_per_atom": 66, "magnetic_order": "none"}, "notes_on_the_results": {"notes": ["The conductivity would be 19% higher without four-phonon scattering, and unchanged in the relaxation-time approximation.", "Our own correction for the longest sound waves, which phono3py's mesh samples poorly, gives 10% of the conductivity.", "The grains' walls are taken to scatter every phonon. The conductivity in grains includes 0.21 W/(m K) of tunnelling, which was calculated again with the walls' scattering added to the modes' widths. The values by axis within one grain include tunnelling.", "Tunnelling isn't calculated again for the mean values without four-phonon scattering and with one isotope of each element, but is held at 0.21 W/(m K).", "By the fitted force constants, the lowest optical mode at Γ is 65 cm⁻¹, moving the atoms mostly along c, with 58% of its kinetic energy on Ge and 35% on Ba; and the lowest mode of the waves that double the cell, at M, is 21 cm⁻¹, with 41% of its kinetic energy on Mg, 33% on Ba and 20% on Ca. Under 40 cm⁻¹ the fit can be off by tens of cm⁻¹, and can hide a weak instability. A mode can be low because its atoms are heavy, so these shares needn't show which atom is held most loosely.", "At 300 K its phonons are strongly damped. Heat then also shifts their frequencies, which is left out, and can change the value by a third or more.", "A separate calculation of its harmonic spectrum, by frozen waves, found no imaginary mode at its own wavevectors."]}, "run_times": {"this_property": ["Drawing of randomly displaced supercells: 1 s on 4 vCPUs (Intel Xeon).", "r²SCAN single point, 122 runs: from 7 s (18 atoms, 54 k-points) to 46 s (30 atoms, 36 k-points) on 16 vCPUs, summing to 34 min.", "r²SCAN single point, 6 runs (18 atoms, 3×3×3 k-mesh): 22 to 25 s each on 4 vCPUs (Intel Xeon), summing to 2.4 min.", "phono3py and FourPhonon, phonon Boltzmann transport with three-phonon scattering and randomly sampled four-phonon processes, after a fit of force constants to given forces (6 atoms, 2,025 three-phonon q-points): 2.1 min on 16 vCPUs (Intel Xeon).", "Together these used 9.8 vCPU-hours."]}}